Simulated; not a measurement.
{"formula": "Li4SeS", "space_group": "P4/mmm", "property": "band gap", "method": {"name": "HSE06, without phonons or spin–orbit coupling, but for the values that name the coupling", "program": "dft", "known_error": "In our tests on 150 semiconductors to which it gave 1 to 4 eV, HSE06 missed the measured gap by 0.3 eV on average, and was up to about 1 eV too narrow in ionic ones."}, "notes": ["In our tests on 16 gaps under 4 eV, HSE06 with the coupling was 0.2 eV narrower than measured on average, and it can be 1 eV narrower in an ionic crystal."], "values": {"band_gap_eV": 3.86, "gap_type": "indirect", "valence_top_at": "Γ", "conduction_bottom_at": "M", "least_direct_gap_eV": 3.98, "least_direct_gap_at": "Γ", "band_gap_with_spin_orbit_eV": 3.77}, "structure": {"cell": {"a": 4.124, "c": 5.849}, "sites": [["Li", "4i", 0, 0.5, 0.2586], ["Se", "1a", 0, 0, 0], ["S", "1d", 0.5, 0.5, 0.5]], "relaxed_in": "r²SCAN", "starting_structure": "a calculated one from the Open Quantum Materials Database"}, "ground_state": {"method": "r²SCAN", "program": "dft", "energy_above_hull_meV_per_atom": 7, "band_gap_eV": 3.46, "magnetic_order": "none"}, "notes_on_the_results": {"notes": ["The gap with spin–orbit coupling is HSE06's, less the 0.09 eV that the coupling takes from the gap in r²SCAN on this structure."]}, "run_times": {"this_property": ["HSE06 single point (6 atoms, 64 k-points): 9 s on 16 vCPUs (Intel Xeon).", "r²SCAN+SOC single point with band energies (6 atoms, 96 k-points, with a search for the band edges over many further k-points): 5 s on 16 vCPUs (Intel Xeon).", "Together these used 3.7 vCPU-minutes.", "Of these, the runs added for a study of the band edges with spin–orbit coupling (methods run: r²SCAN+SOC) used 80 vCPU-seconds.", "A calculation may also rest on runs that weren't added for it."]}}